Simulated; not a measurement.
{"formula": "Cu2TiTe3", "space_group": "C2/m", "property": "band gap", "method": {"name": "HSE06, without phonons or spin–orbit coupling, but for the values that name the coupling", "program": "dft", "known_error": "In our tests on nine compounds of Cu with an early transition metal, HSE06 was usually too wide, by 0.3 eV on average, and in two such oxides of Ag it was within 0.25."}, "notes": ["HSE06's band edges were sought on its k-mesh, at points where the ground state's bands lie at or near their edges, and where its own levels pointed to a narrower gap. So a place that symmetry doesn't fix is usually taken from those bands, and is only rough.", "The change that spin–orbit coupling makes to the gap is from HSE06 made self-consistent with it.", "Coordinates of k are in the reciprocal axes of the conventional cell.", "The remaining notes are on the crystal's structure and ground state.", "r²SCAN puts Cu's and Ag's filled d levels too high, so such a compound's gap is typically 0.6 to 1.1 eV too narrow, and can close."], "structure": {"cell": {"a": 19.987, "b": 4.003, "c": 7.179, "beta": 97.69}, "sites": [["Cu", "4i", 0.0456, 0, 0.1521], ["Cu", "4i", 0.2852, 0, 0.575], ["Ti", "4i", 0.3537, 0, 0.9393], ["Te", "4i", 0.0859, 0, 0.8317], ["Te", "4i", 0.2481, 0, 0.2117], ["Te", "4i", 0.4158, 0, 0.6369]], "relaxed_in": "r²SCAN", "starting_structure": "a measured one from the Crystallography Open Database"}, "values": {"band_gap_eV": 0.4, "gap_type": "indirect", "valence_top_at": "Γ", "conduction_bottom_at": "near k = (0.25, 0, 0.29)", "least_direct_gap_eV": 0.55, "least_direct_gap_at": "near k = (0.32, 0, 0.11)", "band_gap_with_spin_orbit_eV": 0.32, "least_direct_gap_with_spin_orbit_eV": 0.48}, "ground_state": {"method": "r²SCAN", "program": "dft", "energy_above_hull_meV_per_atom": 0, "band_gap_eV": 0.0, "band_gap_with_spin_orbit_eV": 0.0, "magnetic_order": "none"}, "notes_on_the_results": {"notes": ["At their nearest, the two edges' k-points lie 0.28 Å⁻¹ apart.", "The remaining notes are on the crystal's structure and ground state.", "Spin–orbit coupling takes the ground state's density of states at the Fermi level from 0.03 to 0.06 per eV per atom."]}, "run_times": {"this_property": ["HSE06 single point with band energies, 11 runs (12 atoms): from 25 s (25 k-points, bands at 10 k-points) to 2.4 min (64 k-points, bands at 11 k-points) on 16 vCPUs, summing to 10 min.", "HSE06 single point, 3 runs (12 atoms): from 56 s (36 k-points) to 4.1 min (25 k-points) on 16 vCPUs, summing to 7.6 min.", "HSE06+SOC single point with band energies, 3 runs (12 atoms, 36 k-points): from 3.8 min (bands at 2 k-points) to 4.7 min (bands at 10 k-points) on 32 vCPUs, summing to 13 min.", "Together these used 12 vCPU-hours."]}}